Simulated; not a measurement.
{"material": "amorphous La₀.₆Dy₀.₄O₁.₅ on 4H-SiC", "family": "amorphous insulators on GaN and silicon carbide", "design": {"channel": "4H-SiC", "host": "La", "guest": "Dy", "share": 0.4, "nitrogen": 0}, "what": "one cell of amorphous La₀.₆Dy₀.₄O₁.₅", "formula": "Dy15La23O57", "method": "Quenched from the melt with the learned potential PET-MAD, which also gave the vibrations, and relaxed with its cell in r²SCAN (our DFT code). The gap with vibrations is from one snapshot, so its difference from the gap at rest is noisy. A gap is at Γ. It passes over one filled level for every 20 anions, and up to as many empty ones that are spread over fewer than ten atoms. The optical permittivity is from r²SCAN in VASP.", "check_against_measurements": {"summary": "Barriers for holes were compared with 18 photoemission values from three groups, mostly of simple oxides on GaN. A change of insulator within one group's values was 0.63 eV off, against 1.03 eV for predicting no change, but among the metal oxides alone it was hardly better than predicting no change. Barriers for electrons failed the same check (1.6 eV off, no better than no change), and oxynitrides, the interface's own dipole and the other properties are unchecked.", "properties": {"barrier for holes": {"bar": "missed, with an error in a change of 0.63 eV, where 0.5 was allowed and predicting no change gives 1.03", "least_change_taken_as_resolved": "0.65 eV"}}, "failed": {"barrier for electrons": "an error in a change of 1.63 eV, against a bar of 0.50 and 1.60 for predicting no change"}}, "known_limit": "Against 12 measured cases on GaN and SiC, ten of this method's conduction edges were within about 0.8 eV, as often high as low. MgO's was about 3 eV too low, and that of an oxide of Al and Ti 1.5 eV too high. So a change in the barrier for electrons between insulators was no better than predicting none. Where our DFT code holds a lanthanide's 4f shell in the core, it uses pslibrary's PAW files with an added f projector. That projector was set by agreement with VASP, so a repeat in VASP isn't wholly independent.", "caveats": ["The learned potential treated Dy as Y. DFT has Dy with its 4f shell in the core, so the edges leave out any 4f levels.", "By our own rule, a cell is partly crystallised if its cations' strongest Bragg peak is over half a perfect crystal's. Glassy ones have 0.15 to 0.4 of it, and some lie between.", "The hybrid's gaps of these glasses can miss those of real films by about 2 eV either way. Silica's is 9.9 eV against a measured 8.9 (Afanas'ev and Stesmans, 2000), and MgO's barriers on GaN are 2.3 eV for holes and 0.1 for electrons, against a measured 1.2 and 2.8 (Supardan and colleagues, 2019)."], "quench_ps": 13.8, "partly_crystallised": false, "density_g_cm3": 6.775, "optical_permittivity_zz": 4.05, "gap_ev": {"r2scan": 3.69, "hse06": 4.668, "dielectric_dependent_pbe0": 5.376, "dielectric_dependent_pbe0_with_vibrations": 5.114}, "cations": {"Dy": {"anions_around": 6.0, "median_bond_angstrom": 2.281}, "La": {"anions_around": 6.348, "median_bond_angstrom": 2.469}}, "largest_force_left_ev_angstrom": 0.014, "structure_from_learned_potential": {"lattice_angstrom": [[11.684, 0.0, 0.0], [0.0, 11.684, 0.0], [0.0, 0.0, 11.684]], "sites_fractional": [["O", 0.8004, 0.9906, 0.4764], ["La", 0.5347, 0.3546, 0.9951], ["La", 0.7001, 0.6574, 0.4868], ["O", 0.4819, 0.5209, 0.1438], ["La", 0.1496, 0.0251, 0.7162], ["La", 0.9493, 0.1305, 0.4652], ["O", 0.5294, 0.5182, 0.8735], ["O", 0.6669, 0.3078, 0.5528], ["O", 0.5396, 0.5649, 0.5972], ["O", 0.6324, 0.1659, 0.0172], ["Dy", 0.4032, 0.841, 0.2844], ["O", 0.0648, 0.8411, 0.6859], ["La", 0.5019, 0.3836, 0.4708], ["O", 0.9815, 0.3326, 0.4822], ["La", 0.1248, 0.6862, 0.1041], ["Dy", 0.6621, 0.7653, 0.8088], ["Dy", 0.3389, 0.553, 0.2728], ["O", 0.0348, 0.5816, 0.7941], ["La", 0.8495, 0.5471, 0.9252], ["O", 0.3719, 0.3735, 0.6236], ["La", 0.9867, 0.5838, 0.3722], ["Dy", 0.7932, 0.3668, 0.4199], ["O", 0.205, 0.1514, 0.4012], ["O", 0.4016, 0.2281, 0.0905], ["O", 0.5736, 0.2789, 0.8086], ["O", 0.6458, 0.4832, 0.3677], ["O", 0.7298, 0.4264, 0.0346], ["O", 0.097, 0.5564, 0.5225], ["La", 0.0411, 0.371, 0.1604], ["O", 0.8033, 0.8991, 0.8092], ["Dy", 0.3503, 0.0432, 0.4992], ["O", 0.957, 0.0711, 0.2672], ["O", 0.4597, 0.181, 0.4082], ["O", 0.3108, 0.3377, 0.8794], ["O", 0.2588, 0.1602, 0.6278], ["O", 0.3467, 0.0763, 0.8763], ["O", 0.6405, 0.7972, 0.6185], ["O", 0.8895, 0.7412, 0.4777], ["La", 0.6866, 0.1077, 0.8313], ["La", 0.487, 0.0412, 0.0685], ["Dy", 0.9725, 0.2311, 0.8248], ["Dy", 0.4361, 0.9454, 0.7788], ["O", 0.1695, 0.2087, 0.1666], ["O", 0.4984, 0.0762, 0.6653], ["O", 0.4672, 0.7545, 0.7975], ["La", 0.8748, 0.8822, 0.6238], ["O", 0.0733, 0.3076, 0.9711], ["La", 0.7911, 0.1304, 0.1475], ["La", 0.8899, 0.8759, 0.3205], ["O", 0.8235, 0.5132, 0.5369], ["O", 0.1474, 0.5199, 0.2418], ["O", 0.3478, 0.0223, 0.2163], ["O", 0.0283, 0.5263, 0.0294], ["O", 0.4016, 0.6803, 0.3978], ["O", 0.1027, 0.8133, 0.9508], ["La", 0.1474, 0.0131, 0.2709], ["Dy", 0.3338, 0.2202, 0.2656], ["O", 0.3096, 0.7065, 0.1633], ["O", 0.3278, 0.3855, 0.3619], ["O", 0.048, 0.7614, 0.2785], ["Dy", 0.6876, 0.8348, 0.123], ["O", 0.6932, 0.694, 0.9995], ["O", 0.0369, 0.9482, 0.464], ["O", 0.4892, 0.9123, 0.4411], ["La", 0.9495, 0.9449, 0.9366], ["Dy", 0.1493, 0.4498, 0.8811], ["La", 0.1919, 0.328, 0.5265], ["O", 0.6496, 0.0088, 0.2195], ["La", 0.6909, 0.5417, 0.1871], ["O", 0.3124, 0.9089, 0.6339], ["O", 0.8755, 0.4551, 0.2624], ["O", 0.2799, 0.6813, 0.6478], ["La", 0.628, 0.0707, 0.4218], ["O", 0.2648, 0.605, 0.9099], ["Dy", 0.1557, 0.7188, 0.7958], ["O", 0.961, 0.0957, 0.6786], ["La", 0.4459, 0.6699, 0.0034], ["O", 0.8518, 0.9247, 0.1055], ["O", 0.8581, 0.3833, 0.7859], ["O", 0.768, 0.1996, 0.3396], ["O", 0.584, 0.9525, 0.8978], ["La", 0.3911, 0.5406, 0.7384], ["Dy", 0.3998, 0.2263, 0.7427], ["La", 0.6746, 0.4349, 0.7139], ["Dy", 0.9722, 0.4797, 0.6484], ["O", 0.5014, 0.8343, 0.1168], ["Dy", 0.2325, 0.1951, 0.9853], ["O", 0.7356, 0.7293, 0.2714], ["O", 0.7658, 0.6158, 0.7625], ["O", 0.2579, 0.8982, 0.3929], ["O", 0.0965, 0.3532, 0.7197], ["Dy", 0.4485, 0.7629, 0.5681], ["O", 0.8558, 0.1291, 0.9361], ["La", 0.1542, 0.7804, 0.5072], ["O", 0.0966, 0.0877, 0.8921]]}, "structure_after_r2scan": {"lattice_angstrom": [[11.878, 0.126, 0.072], [0.126, 11.697, -0.11], [0.072, -0.11, 11.548]], "sites_fractional": [["O", 0.7992, 0.9889, 0.4814], ["La", 0.5312, 0.3544, 0.9978], ["La", 0.7032, 0.6612, 0.4957], ["O", 0.4827, 0.5195, 0.1456], ["La", 0.1559, 0.0258, 0.713], ["La", 0.9414, 0.1323, 0.4688], ["O", 0.5259, 0.5157, 0.8717], ["O", 0.6651, 0.3175, 0.5545], ["O", 0.5353, 0.5677, 0.5951], ["O", 0.6332, 0.1675, 0.0234], ["Dy", 0.3991, 0.8405, 0.2806], ["O", 0.0706, 0.8436, 0.6858], ["La", 0.5026, 0.3877, 0.4674], ["O", 0.9778, 0.3308, 0.4831], ["La", 0.1254, 0.6811, 0.1032], ["Dy", 0.6621, 0.7692, 0.8121], ["Dy", 0.3354, 0.5526, 0.2703], ["O", 0.0338, 0.5805, 0.7916], ["La", 0.8473, 0.5486, 0.9246], ["O", 0.373, 0.3739, 0.6224], ["La", 0.9857, 0.5799, 0.3756], ["Dy", 0.7916, 0.3693, 0.4184], ["O", 0.2089, 0.1556, 0.4008], ["O", 0.401, 0.2268, 0.0877], ["O", 0.574, 0.2748, 0.8087], ["O", 0.6477, 0.4867, 0.3696], ["O", 0.7231, 0.4305, 0.028], ["O", 0.0966, 0.547, 0.5229], ["La", 0.0402, 0.3691, 0.1584], ["O", 0.8054, 0.8969, 0.8138], ["Dy", 0.3524, 0.0448, 0.4944], ["O", 0.9572, 0.0724, 0.2675], ["O", 0.4607, 0.1807, 0.4045], ["O", 0.3086, 0.3349, 0.8771], ["O", 0.2628, 0.1614, 0.6277], ["O", 0.3524, 0.0765, 0.8674], ["O", 0.626, 0.8012, 0.625], ["O", 0.8915, 0.7422, 0.4813], ["La", 0.6917, 0.1094, 0.8389], ["La", 0.4914, 0.0399, 0.0699], ["Dy", 0.9734, 0.23, 0.8262], ["Dy", 0.4467, 0.9472, 0.7689], ["O", 0.1723, 0.2092, 0.1653], ["O", 0.5006, 0.0769, 0.6485], ["O", 0.4665, 0.7573, 0.8094], ["La", 0.8841, 0.8862, 0.6281], ["O", 0.0777, 0.3056, 0.9682], ["La", 0.7885, 0.1275, 0.1556], ["La", 0.8946, 0.8737, 0.322], ["O", 0.829, 0.517, 0.5313], ["O", 0.1501, 0.5152, 0.2355], ["O", 0.3475, 0.0214, 0.2142], ["O", 0.0237, 0.5251, 0.0275], ["O", 0.3849, 0.6827, 0.3977], ["O", 0.0951, 0.8098, 0.9537], ["La", 0.1476, 0.0204, 0.2706], ["Dy", 0.3342, 0.2214, 0.2649], ["O", 0.3086, 0.7063, 0.1608], ["O", 0.329, 0.3875, 0.362], ["O", 0.052, 0.7561, 0.2842], ["Dy", 0.6897, 0.8336, 0.129], ["O", 0.6975, 0.6931, 0.0003], ["O", 0.0366, 0.9499, 0.4645], ["O", 0.4878, 0.9071, 0.4356], ["La", 0.9516, 0.9472, 0.9391], ["Dy", 0.1474, 0.4475, 0.8782], ["La", 0.1931, 0.3301, 0.5264], ["O", 0.6474, 0.0083, 0.2203], ["La", 0.6895, 0.5434, 0.1869], ["O", 0.3196, 0.9097, 0.6304], ["O", 0.8734, 0.4523, 0.2605], ["O", 0.2791, 0.6837, 0.6485], ["La", 0.6243, 0.0659, 0.4316], ["O", 0.2591, 0.6028, 0.9092], ["Dy", 0.151, 0.716, 0.7957], ["O", 0.9609, 0.0936, 0.6825], ["La", 0.4454, 0.6717, 0.0022], ["O", 0.8509, 0.9216, 0.1087], ["O", 0.858, 0.3819, 0.7852], ["O", 0.7646, 0.1969, 0.3478], ["O", 0.5868, 0.9556, 0.8945], ["La", 0.3882, 0.5423, 0.7377], ["Dy", 0.4036, 0.2262, 0.7378], ["La", 0.6714, 0.434, 0.7206], ["Dy", 0.9688, 0.4753, 0.6483], ["O", 0.5052, 0.8315, 0.1173], ["Dy", 0.2363, 0.1934, 0.9816], ["O", 0.7385, 0.7298, 0.2744], ["O", 0.7635, 0.6176, 0.7575], ["O", 0.257, 0.904, 0.3918], ["O", 0.0941, 0.3496, 0.7188], ["Dy", 0.4437, 0.7608, 0.5646], ["O", 0.8592, 0.1334, 0.9418], ["La", 0.1589, 0.781, 0.5001], ["O", 0.1008, 0.0857, 0.8922]]}, "run_times": ["r²SCAN and HSE06 on the channel's crystal in our DFT code (8 atoms): 8 s on 16 vCPUs (Intel Xeon).", "melt, quench and vibrations of the glass with PET-MAD, 6 runs (95 atoms): 2,248 to 2,286 s each on 4 vCPUs (AMD EPYC).", "r²SCAN relaxation of the glass in our DFT code, 6 runs (95 atoms): 242 to 998 s each on 16 vCPUs (AMD EPYC, Intel Xeon).", "levels of the glass in our DFT code, once with HSE06 and twice with dielectric-dependent PBE0, 6 runs (95 atoms): 350 to 431 s each on 16 vCPUs (AMD EPYC, Intel Xeon).", "melt and quench of the insulator on the channel with PET-MAD, 10 runs (265 atoms): 648 to 1,940 s each on 16 vCPUs (AMD EPYC, Intel Xeon).", "r²SCAN relaxation of the stack in our DFT code, 10 runs (361 atoms): 210 to 653 s each on 16 vCPUs (AMD EPYC, Intel Xeon)."]}